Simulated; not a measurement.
{"formula": "ErAuAl", "space_group": "Pnma", "property": "relaxed structure and formation energy", "method": {"name": "r²SCAN", "program": "our DFT code", "known_error": "On compounds of trivalent lanthanides with 4f in the core in our tests, it missed measured volumes by 1.5% and five formation enthalpies by 0.1 eV per atom on average. Its competing phases and elements may have used one too. Put on one zero, their energies agreed within 0.13 meV per atom in nine of ten, but about one magnetic run in fifty ended in another state."}, "notes": ["A learned potential took the relaxation's first steps, and DFT finished it. No distortion of lower symmetry was looked for, except any that an order of spins or orbitals brings, so the crystal may be unstable against one.", "The values with spin–orbit coupling rest on a further run, with no atom moved. All the others leave it out. The coupling's change in the states at the Fermi level is from a coarse mesh of k-points, which in our tests left it up to 0.06 per eV per atom off.", "The hull is built from a list of measured and predicted phases of these elements, in the same method. Most of those were relaxed by a learned potential and then loosely by DFT, which in a few left the potential's cell as it was.", "The states at the Fermi level are averaged over about 0.1 eV.", "The formation energy is relative to hcp Er (taken without spin, though weak 5d moments would lower it by about 20 meV per atom), fcc Au and fcc Al.", "Er is calculated as trivalent, with its 4f electrons held in the core, so their moment and levels are left out. Its PAW file is pslibrary's, regenerated with an added f projector that was set by agreement with VASP.", "Holding 4f in the core leaves false steps in formation energy from one lanthanide to the next. The energy above the hull mostly cancels these steps. A frozen 4f shell overstates the lanthanides' contraction. In our r²SCAN tests against measured cells, insulators' volumes were typically 2% too large with Pr or Nd and 1 to 2% too small with Dy to Tm, against 0.5% too large with Y, La or Lu.", "Its values with spin–orbit coupling are our DFT code's without it, plus the changes that VASP finds in r²SCAN, since our DFT code can't add it with our PAW files that hold 4f electrons in the core."], "values": {"formation_energy_eV_per_atom": -0.889, "energy_above_hull_meV_per_atom": 0, "band_gap_eV": 0.0, "states_at_fermi_level_per_eV_per_atom": 0.48, "unenhanced_sommerfeld_coefficient_mJ_per_K2_per_mol_of_atoms": 1.14, "density_g_per_cm3": 10.73, "volume_Å3_per_atom": 20.17, "magnetic_order_without_4f_moments": "none", "formation_energy_with_spin_orbit_eV_per_atom": -0.894, "band_gap_with_spin_orbit_eV": 0.0, "states_at_fermi_level_with_spin_orbit_per_eV_per_atom": 0.5, "dimensions_of_bonding": 3, "is_polar": false, "nearest_neighbours_Å": {"Au–Al": 2.6, "Er–Au": 2.99}, "neighbours": {"Er": "6 Au at 2.99 to 3.44 Å, 6 Al at 3.09 to 3.29 Å and 2 Er at 3.64 Å", "Au": "4 Al (2 at 2.60, 1 at 2.65 and 1 at 2.77 Å) and 6 Er at 2.99 to 3.44 Å", "Al": "4 Au (2 at 2.60, 1 at 2.65 and 1 at 2.77 Å) and 6 Er at 3.09 to 3.29 Å"}, "shortest_distances_of_other_pairs_Å": {"Al–Al": 3.53}, "lowest_mixture_of_other_formulas": [{"formula": "Er3Au4Al4", "space_group": "Immm", "share_of_atoms": 0.611, "formation_energy_eV_per_atom": -0.842, "structure_is_from": "Alexandria"}, {"formula": "ErAu", "space_group": "Cmcm", "share_of_atoms": 0.222, "formation_energy_eV_per_atom": -1.0, "structure_is_from": "the Materials Project"}, {"formula": "ErAl2", "space_group": "Fd-3m", "share_of_atoms": 0.167, "formation_energy_eV_per_atom": -0.58, "structure_is_from": "the Materials Project"}], "energy_above_that_mixture_meV_per_atom": -56}, "structure": {"cell": {"a": 7.1, "b": 4.417, "c": 7.72}, "sites": [["Er", "4c", 0.0083, 0.25, 0.1987], ["Au", "4c", 0.2848, 0.25, 0.9057], ["Al", "4c", 0.1743, 0.25, 0.5783]], "relaxed_in": "r²SCAN", "before_relaxation": {"source": "a calculated one from the Materials Project", "space_group": "Pnma", "cell": {"a": 7.081, "b": 4.418, "c": 7.728}, "sites": [["Er", "4c", 0.0082, 0.25, 0.1991], ["Au", "4c", 0.2846, 0.25, 0.9053], ["Al", "4c", 0.1752, 0.25, 0.5775]]}}, "notes_on_the_results": {"notes": ["Another structure of this formula, one built by analogy with a form of LuAuAl, in space group P-62m, lies 2 meV per atom below the crystal, which counts as a tie, and has nearly the same volume.", "The relaxed crystal is itself among the listed phases, one from the Materials Project, and the Materials Project or the COD lists a sample in its space group.", "No lower state came from starting with parallel or opposed spins."]}, "run_times": {"relaxation_and_ground_state": ["The learned potential PET-OMat, first guess at the structure, which DFT may not use (12 atoms): 12 s on 4 vCPUs (AMD EPYC).", "Our DFT code, r²SCAN single point, 7 runs (12 atoms): from 13 s (144 k-points, light settings) to 38 s (144 k-points, spin-polarised, light settings) on 4 vCPUs (AMD EPYC), summing to 2.6 min.", "Our DFT code, r²SCAN single point, 4 runs: from 9 s (12 atoms, 144 k-points, spin-polarised, light settings) to 25 s (24 atoms, 72 k-points, spin-polarised, light settings) on 16 vCPUs (AMD EPYC), summing to 63 s.", "Our DFT code, r²SCAN relaxation (12 atoms, 160 k-points, 6 steps): 13 s on 16 vCPUs (AMD EPYC).", "Our DFT code, r²SCAN single point with band energies (12 atoms, 180 k-points, bands at 176 k-points): 11 s on 16 vCPUs (AMD EPYC)."]}}